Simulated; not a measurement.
{"formula": "Rb2MnVS4", "space_group": "Fddd", "property": "Bader charges", "method": {"name": "r²SCAN+rVV10, with Bader's analysis of the density", "program": "our DFT code", "known_error": "In our tests on over 100 crystals, our DFT code's and VASP's mean charges of an element differed by 0.01 e in the median, and by about 0.3 e at most, in perchlorates, where our DFT code's match a calculation with all the electrons."}, "notes": ["A Bader charge is not an oxidation state: in a salt it's usually smaller, and in an alloy it also counts how the atoms share the space.", "Our own script averages the atoms' charges, and gives any maximum of the density on a bond between two like atoms of a non-metal or metalloid to those atoms.", "The remaining notes are on the crystal's structure and ground state.", "Without a U, the gap in r²SCAN+rVV10 of a compound with moments on an open d shell can be several times too narrow.", "r²SCAN+rVV10 can choose the wrong magnetic order, or give one to a crystal that really has none."], "structure": {"origin_choice": 2, "cell": {"a": 5.539, "b": 13.302, "c": 23.61}, "sites": [["Rb", "16g", 0.125, 0.125, 0.3011], ["Mn", "8a", 0.125, 0.125, 0.125], ["V", "8b", 0.125, 0.125, 0.625], ["S", "32h", 0.1052, 0.2773, 0.822]], "relaxed_in": "r²SCAN+rVV10", "starting_structure": "a calculated one from the Alexandria database"}, "values": {"mean_charges_e": {"Rb": 0.84, "Mn": 1.09, "V": 1.51, "S": -1.07}, "mean_basin_volumes_Å3": {"Rb": 28.9, "Mn": 13.2, "V": 10.0, "S": 34.1}}, "ground_state": {"method": "r²SCAN+rVV10", "program": "our DFT code", "energy_above_hull_meV_per_atom": 45, "magnetic_order": "antiferromagnetic"}, "run_times": {"this_property": ["Our DFT code, r²SCAN+rVV10 single point with Bader charges (32 atoms, 60 k-points, spin-polarised): 2.1 min on 16 vCPUs (Intel Xeon)."]}}